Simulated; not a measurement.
{"conductor": "W2N (fcc metal with ordered N in half of its octahedral holes)", "space_group": "I4_1/amd (141)", "shape": "a free-standing (101) film with both faces ending in W that, as cut, lies 0.94 Å above the next layer, of N and W", "atoms_in_the_bare_cut's_repeat": "W8N4", "nominal_thickness_nm_at_r²SCAN's_lattice": 0.75, "series": ["The (101) films of W2N (fcc metal with ordered N in half of its octahedral holes) with both faces ending in W that, as cut, lies 0.94 Å above the next layer, of N and W", "Conductors' bare films of about 0.7 nm in thickness"], "about": "The ballistic conductance counts the channels that are open along the current, with the atoms at rest. It's the most that this perfect periodic structure could pass, with ideal contacts, and isn't a resistivity: a real line conducts far less once it's longer than a mean free path, and roughness can scatter its surface's states most.", "method": "Plane-wave PAW DFT in VASP, in r²SCAN, PBEsol, RPBE and PBEsol+SOC, at 450 eV, with the datasets N and W_sv, about 15 Å of vacuum and no dipole correction. The structure is r²SCAN's, and in PBEsol and RPBE it's scaled evenly to that method's own bulk volume, without being relaxed again. PBEsol+SOC adds spin–orbit coupling to PBEsol's converged potential, without further self-consistency. The self-consistent run, which gives the work function, has a Gaussian smearing of 0.06 eV, and k-points that span 60 Å or more. In its fixed potential we took the bands and their slopes at 132 k-points in r²SCAN. Our own script then continued each level linearly across its cell of that mesh, found the chemical potential at 300 K, and averaged the number of open channels over the electrons' energies. The bulk's values are calculated likewise, along the same direction. The nominal thickness is that of a layer that holds the conductor's atoms at the bulk's mean volume for an atom. The excess energy is at 0 K, over as much of the bulk crystal as its atoms make. 1 fΩ m² is 10⁻¹⁵ Ω m², and one quantum is 77.5 µS.", "structure_found_by": "It's a flat cut through the crystal. It keeps r²SCAN's bulk lattice along its plane, in the shortest repeat. PBEsol relaxed all its atoms, both as cut and from a shaken start with no symmetry. The shaken one ended no lower, to within 5 meV, so r²SCAN then relaxed the other. Longer repeats and other packings weren't searched, so it needn't be the lowest form, and a real film might reconstruct or break up. r²SCAN's relaxation has 0.1 eV of smearing, and k-points that span 40 Å or more. With those it also tried a start with parallel moments and one with mixed signs. Moments lowered it, but were all under 0.1 μB once it had relaxed again. r²SCAN's final run at that structure had no spin and a conductance along [010] of 0.551 per fΩ m². Another start ended 8 meV lower, with a largest moment of 0.33 μB and a conductance along [010] of 0.556 per fΩ m². We then relaxed it once more, from that other start, with the final run's settings, and with each stage taking the last one's density. It then lay 17 meV below the first of those two states. The results are all at this last structure, where the other methods start from its moments, and take a start from larger ones only if it ends over 3 meV lower. Another magnetic order may be lower still.", "tests": "Our sums gave free electrons' exact conductance within 1% in one, two and three dimensions, but they can miscount at a node or a small gap, usually upwards, unless the mesh there is very fine. Several metals' bulk conductances are within about 1% of those that a second code, our DFT code, gave by another method, and CoSi's and CuAl2's within 3%. A finer mesh moved most tested bulks' by at most about 1%. In seven films, of Cu, Ru, Mo, NiAl, MoP, CoSi and NbAs, a cutoff of 600 eV, 5 Å more vacuum, denser k-points or a finer mesh for the bands moved r²SCAN's conductance by at most 1.1%, its excess energy by 0.4% and its work function by 0.03 eV (0.7%). ", "lab_check": "The conductance hasn't been checked against measurements. The work functions missed our check, on 24 clean faces of ten elements, in films of 1.5 nm or more, against Derry, Kern and Worth's recommended values (as arXiv:1902.07811 quotes them). On average r²SCAN's were 0.28 eV (5.9%) off, PBEsol's 0.20 eV (4.2%) and RPBE's 0.41 eV (8.7%), mostly too low, where our mark was 5%. Their changes between faces were 38 to 43% off, against a mark of 35%, though about 89% had the right sign.", "doubts": ["Some of these results are doubtful; see the notes after them."], "results": {"r²SCAN": {"ballistic_conductance_along": {"[010]": {"in_quanta_of_2e2_over_h_per_nm_of_width": 5.15, "per_area_of_the_cross_section_per_fOhm_m2": 0.529, "the_bulk's_per_fOhm_m2": 0.879, "over_the_bulk's": 0.602, "quanta_with_the_chemical_potential_shifted_by_eV": {"-0.2": 4.42, "-0.1": 4.8, "+0.1": 4.47, "+0.2": 4.3}, "percent_in_the_up_spin": 47, "conductivity_over_the_bulk's_if_all_states_had_one_lifetime": 0.407}, "[1-1-1]": {"in_quanta_of_2e2_over_h_per_nm_of_width": 4.28, "per_area_of_the_cross_section_per_fOhm_m2": 0.44, "the_bulk's_per_fOhm_m2": 0.817, "over_the_bulk's": 0.539, "quanta_with_the_chemical_potential_shifted_by_eV": {"-0.2": 3.6, "-0.1": 3.84, "+0.1": 3.75, "+0.2": 4.11}, "percent_in_the_up_spin": 49, "conductivity_over_the_bulk's_if_all_states_had_one_lifetime": 0.331}}, "density_of_states_at_the_chemical_potential_per_eV_and_atom_of_the_conductor": 0.443, "the_bulk's_density_of_states": 0.504, "work_function_eV": 4.56, "excess_energy_eV_per_atom": 0.642, "excess_energy_per_nominal_surface_J_m2": 3.21, "moments_in_the_atoms'_spheres_muB": {"least": -0.09, "most": 0.4, "sum": 0.7}}, "PBEsol": {"lengths_scaled_by": 0.9955, "ballistic_conductance_along": {"[010]": {"in_quanta_of_2e2_over_h_per_nm_of_width": 5.73, "per_area_of_the_cross_section_per_fOhm_m2": 0.591, "the_bulk's_per_fOhm_m2": 0.917, "over_the_bulk's": 0.645, "quanta_with_the_chemical_potential_shifted_by_eV": {"-0.2": 4.9, "-0.1": 4.9, "+0.1": 5.91, "+0.2": 3.71}, "conductivity_over_the_bulk's_if_all_states_had_one_lifetime": 0.447}, "[1-1-1]": {"in_quanta_of_2e2_over_h_per_nm_of_width": 4.8, "per_area_of_the_cross_section_per_fOhm_m2": 0.496, "the_bulk's_per_fOhm_m2": 0.842, "over_the_bulk's": 0.589, "quanta_with_the_chemical_potential_shifted_by_eV": {"-0.2": 4.47, "-0.1": 4.18, "+0.1": 4.71, "+0.2": 3.27}, "conductivity_over_the_bulk's_if_all_states_had_one_lifetime": 0.344}}, "density_of_states_at_the_chemical_potential_per_eV_and_atom_of_the_conductor": 0.567, "the_bulk's_density_of_states": 0.529, "work_function_eV": 4.39, "excess_energy_eV_per_atom": 0.669, "excess_energy_per_nominal_surface_J_m2": 3.38, "moments_in_the_atoms'_spheres_muB": "none"}, "RPBE": {"lengths_scaled_by": 1.0084, "ballistic_conductance_along": {"[010]": {"in_quanta_of_2e2_over_h_per_nm_of_width": 5.57, "per_area_of_the_cross_section_per_fOhm_m2": 0.568, "the_bulk's_per_fOhm_m2": 0.883, "over_the_bulk's": 0.643, "quanta_with_the_chemical_potential_shifted_by_eV": {"-0.2": 4.78, "-0.1": 5.06, "+0.1": 5.48, "+0.2": 3.98}, "percent_in_the_up_spin": 56, "conductivity_over_the_bulk's_if_all_states_had_one_lifetime": 0.456}, "[1-1-1]": {"in_quanta_of_2e2_over_h_per_nm_of_width": 4.46, "per_area_of_the_cross_section_per_fOhm_m2": 0.455, "the_bulk's_per_fOhm_m2": 0.817, "over_the_bulk's": 0.557, "quanta_with_the_chemical_potential_shifted_by_eV": {"-0.2": 4.07, "-0.1": 4.24, "+0.1": 4.46, "+0.2": 3.34}, "percent_in_the_up_spin": 55, "conductivity_over_the_bulk's_if_all_states_had_one_lifetime": 0.33}}, "density_of_states_at_the_chemical_potential_per_eV_and_atom_of_the_conductor": 0.561, "the_bulk's_density_of_states": 0.553, "work_function_eV": 4.18, "excess_energy_eV_per_atom": 0.568, "excess_energy_per_nominal_surface_J_m2": 2.79, "moments_in_the_atoms'_spheres_muB": {"least": -0.02, "most": 0.1, "sum": 0.2}}, "PBEsol+SOC": {"lengths_scaled_by": 0.9955, "ballistic_conductance_along": {"[010]": {"in_quanta_of_2e2_over_h_per_nm_of_width": 5.18, "per_area_of_the_cross_section_per_fOhm_m2": 0.534, "the_bulk's_per_fOhm_m2": 0.89, "over_the_bulk's": 0.601, "quanta_with_the_chemical_potential_shifted_by_eV": {"-0.2": 4.5, "-0.1": 4.46, "+0.1": 5.21, "+0.2": 3.02}, "conductivity_over_the_bulk's_if_all_states_had_one_lifetime": 0.411}, "[1-1-1]": {"in_quanta_of_2e2_over_h_per_nm_of_width": 4.17, "per_area_of_the_cross_section_per_fOhm_m2": 0.431, "the_bulk's_per_fOhm_m2": 0.808, "over_the_bulk's": 0.533, "quanta_with_the_chemical_potential_shifted_by_eV": {"-0.2": 3.83, "-0.1": 3.75, "+0.1": 4.31, "+0.2": 2.74}, "conductivity_over_the_bulk's_if_all_states_had_one_lifetime": 0.294}}, "density_of_states_at_the_chemical_potential_per_eV_and_atom_of_the_conductor": 0.567, "the_bulk's_density_of_states": 0.569}}, "agreement_on_the_conductance_per_area": {"[010]": {"range_across_methods_as_percent_of_their_mean": 11, "it_is": "below the bulk's in every method"}, "[1-1-1]": {"range_across_methods_as_percent_of_their_mean": 14, "it_is": "below the bulk's in every method"}}, "inside_the_film": {"about": "In r²SCAN. The shares of the conductance along [010] weigh each state by its projections on the atoms' spheres, which favour d orbitals.", "layers": 12, "spacings_of_the_top_layers_in_the_bulk_and_here_A": [[0.942, 0.724], [0.07, -0.028], [0.942, 1.001]], "percent_of_the_conductance_by_layer_from_the_top": [["W", 19.0], ["W", 7.4], ["N", 2.4], ["N", 1.6], ["W", 9.5], ["W", 10.0], ["W", 10.0], ["W", 9.5], ["N", 1.6], ["N", 2.4], ["W", 7.4], ["W", 19.0]]}, "structure_in_r²SCAN": {"repeat_A": [[4.2964, 0.0, 0.0], [2.1482, 4.4786, 0.0]], "currents'_directions": {"[010]": [1.0, 0.0, 0.0], "[1-1-1]": [0.432, 0.902, 0.0]}, "atoms_A": [["W", 4.296, 0.294, 7.743], ["W", 2.148, 1.83, 8.467], ["N", 4.296, 2.205, 8.439], ["N", 4.296, -0.727, 9.44], ["W", 2.148, -0.544, 9.519], ["W", 4.296, 1.164, 10.417], ["W", 2.148, 2.621, 11.283], ["W", 2.148, -0.149, 12.181], ["N", 4.296, 0.033, 12.26], ["N", 2.148, 1.58, 13.261], ["W", 4.296, 1.955, 13.233], ["W", 0.0, -0.988, 13.957]], "their_moments_muB": [0.4, -0.09, 0.02, 0.0, 0.0, 0.02, 0.02, 0.0, 0.0, 0.02, -0.09, 0.4]}, "notes_on_the_results": {"doubts": ["It has moments in r²SCAN, unlike the bulk in these runs. r²SCAN tends to overestimate a metal's moments, so they may be too large or spurious.", "The methods differ by over half on the largest moment, which is part of their spread.", "In r²SCAN two starts ended in different states of the spins, and this is the lowest that we found."]}, "run_times": ["r²SCAN relaxation of a bulk crystal, in VASP, 2 runs (6 atoms): 112 to 322 s each on 16 vCPUs (AMD EPYC).", "r²SCAN bands of a bulk crystal, in VASP (6 atoms): 611 s on 32 vCPUs (AMD EPYC).", "PBEsol relaxation of a bulk crystal, in VASP, 2 runs (6 atoms): 56 to 221 s each on 16 vCPUs (AMD EPYC).", "PBEsol bands of a bulk crystal, in VASP (6 atoms): 318 s on 32 vCPUs (AMD EPYC).", "RPBE relaxation of a bulk crystal, in VASP, 2 runs (6 atoms): 102 to 159 s each on 16 vCPUs (AMD EPYC).", "RPBE bands of a bulk crystal, in VASP (6 atoms): 230 s on 32 vCPUs (AMD EPYC).", "PBEsol bands with spin–orbit coupling of a bulk crystal, in VASP (6 atoms): 969 s on 32 vCPUs (AMD EPYC).", "PBEsol relaxation of a film, in VASP, 2 runs (12 atoms): 421 to 790 s each on 16 vCPUs (Intel Xeon).", "r²SCAN relaxation of a film, in VASP, 2 runs (12 atoms): 1,091 to 2,965 s each on 16 vCPUs (AMD EPYC, Intel Xeon).", "r²SCAN single point of a film, in VASP, 4 runs (12 atoms): 982 to 4,608 s each on 16 vCPUs (AMD EPYC).", "r²SCAN relaxation of a film, in VASP, which ended unfinished (12 atoms): 11,827 s on 16 vCPUs (AMD EPYC).", "r²SCAN bands of a film, in VASP, 2 runs (12 atoms): 3,844 to 7,513 s each on 16 vCPUs (AMD EPYC, Intel Xeon).", "r²SCAN single point of a bulk crystal, in VASP (6 atoms): 664 s on 16 vCPUs (AMD EPYC).", "PBEsol bands of a film, in VASP, 2 runs (12 atoms): 1,092 to 1,578 s each on 16 vCPUs (AMD EPYC).", "PBEsol single point of a bulk crystal, in VASP (6 atoms): 293 s on 16 vCPUs (AMD EPYC).", "RPBE bands of a film, in VASP, 2 runs (12 atoms): 798 to 2,144 s each on 16 vCPUs (AMD EPYC, Intel Xeon).", "RPBE single point of a bulk crystal, in VASP (6 atoms): 527 s on 16 vCPUs (AMD EPYC).", "PBEsol bands with spin–orbit coupling of a film, in VASP, 2 runs (12 atoms): 2,675 to 4,520 s each on 16 vCPUs (AMD EPYC).", "r²SCAN relaxation and then bands of a film, in VASP (12 atoms): 13,532 s on 16 vCPUs (AMD EPYC).", "PBEsol single point of a film, in VASP (12 atoms): 552 s on 16 vCPUs (AMD EPYC).", "RPBE single point of a film, in VASP (12 atoms): 813 s on 16 vCPUs (Intel Xeon)."]}